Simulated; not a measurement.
{"formula": "Y3Cu4Ge4", "space_group": "Immm", "property": "dilute substitutional solute", "of": {"solute": "B", "on_the_site_of": "Ge"}, "method": {"name": "r²SCAN supercell, relaxed in a fixed cell and corrected for its strain", "program": "dft", "known_error": "In pure non-magnetic metals, plain r²SCAN missed 22 measured heats of solution by 0.13 eV on average and up to 0.5, 32 changes of volume by 0.6 Å³ and up to 3.8, with transition metals' the worst, and 18 bindings with a vacancy by 0.07 eV and up to 0.2, and all three heats at saturation were 0.3 to 0.7 eV too high; no compound was checked."}, "notes": ["One atom of B took the place of one of Ge in a supercell of 55 atoms that repeats every 9.9 Å, and the atoms were relaxed in the fixed cell. Each of two unlike sites was calculated.", "An element's sites are numbered in the order in which the structure lists them."], "caution": "Some of these results are doubtful; see the notes after them.", "values": {"replaces": "Ge", "site": ["Ge", "4h", 0, 0.1907, 0.5], "heat_of_solution_from_its_element_eV": 0.88, "chemical_potential_of_the_replaced_atom_for_that_heat_from_its_element_eV": -0.69, "heat_of_solution_at_saturation_eV": 1.3, "change_of_volume_Å3_per_solute_atom": -10.0}, "structure": {"cell": {"a": 4.184, "b": 6.628, "c": 13.88}, "sites": [["Y", "2a", 0, 0, 0], ["Y", "4j", 0.5, 0, 0.3693], ["Cu", "8l", 0, 0.3119, 0.3314], ["Ge", "4h", 0, 0.1907, 0.5], ["Ge", "4i", 0, 0, 0.2169]], "relaxed_in": "r²SCAN", "starting_structure": "a calculated one from the Materials Project"}, "ground_state": {"method": "r²SCAN", "program": "dft", "energy_above_hull_meV_per_atom": 0, "magnetic_order": "none"}, "notes_on_the_results": {"notes": ["Its heat of solution on Ge1 is 0.88 eV, counted from α-rhombohedral B (space group R-3m). That is for the growth of the host that favours the solute most, with a chemical potential, counted from the element at 0 K, of −0.69 eV for Ge, in equilibrium with elemental Cu and solid YCuGe (structure by analogy). The heat would be 1.27 eV on Ge2. At saturation the heat on Ge1 is 1.30 eV, with chemical potentials, counted from the elements at 0 K, of −0.42 eV for B and −0.69 eV for Ge, in equilibrium with elemental Cu, solid YCuGe (structure by analogy) and solid YB₄ from the Materials Project. That heat depends on how stable solid YCuGe really is, for which only a predicted structure was used. The higher the heat at saturation, the less dissolves there. The other elements' sites weren't calculated, and may be cheaper.", "With the B on Ge1, relaxing moves the nearest atoms: 2 Cu by 0.32 Å inwards; 1 Ge by 0.19 Å inwards; 2 Y by 0.11 Å inwards. The B ends 0.08 Å off the site, and as nearest neighbours has 2 Cu at 2.19 Å, 1 Ge at 2.26 Å and 2 Y at 2.88 Å. By the cell's stress and the host's bulk modulus, each atom of B would shrink the crystal by 10.0 Å³, or 57% of a mean atom's volume. For the fixed cell's strain, 0.02 eV has been taken off its energy there. This state has no moments, and no run started with one on the solute.", "On Ge2 the B would change the volume by −9.6 Å³, and has 6 Cu at 2.29 Å and 3 Y at 2.89 to 2.96 Å.", "No site between the atoms was calculated, and B usually prefers one in a metal. Each cell was relaxed again after the B had been pushed 0.3 Å off its place, so that no symmetry could hold it. That gained no more than 0.02 eV. A lower form may still have been missed. Zero-point motion and the entropy of vibrations are left out."]}, "run_times": {"this_property": ["Choice of a supercell: 3 s on 16 vCPUs (AMD EPYC).", "r²SCAN single point, 7 runs: from 56 s (11 atoms, 720 k-points) to 3.4 min (55 atoms, 144 k-points) on 16 vCPUs (Intel Xeon), summing to 13 min.", "r²SCAN relaxation in a fixed cell, 6 runs (55 atoms, 18 k-points): from 43 s (4 steps) to 99 s (6 steps) on 16 vCPUs (Intel Xeon), summing to 7.6 min.", "Together these used 5.5 vCPU-hours.", "Its runs, timed or not, include those on the perfect crystal, but not any shared ones behind its elements' energies and its competing phases."]}}